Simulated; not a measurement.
{"formula": "C12H26Br2CaN6O8", "space_group": "P-1", "property": "band gap under pressure", "method": {"name": "r²SCAN+rVV10, from cells of slightly less and more volume with the shape and atoms relaxed, at 0 K", "program": "dft", "known_error": "In our tests of r²SCAN on nine mostly stiff crystals without moments, the gap's dE/d ln V was on average 1.0 eV from the measured one and its dE/dP 7 meV per GPa, though a soft crystal's error per GPa can be many times that."}, "notes": ["Its molecules, chains or layers are only weakly bound to one another, so the modulus, and any slope per GPa, is rough.", "The remaining notes are on the crystal's structure and ground state.", "The gap in r²SCAN+rVV10 is typically 20 to 30% too narrow, by our tests."], "structure": {"cell": {"a": 4.792, "b": 9.822, "c": 11.774, "alpha": 94.81, "beta": 97.2, "gamma": 101.99}, "sites": [["Ca", "1a", 0, 0, 0], ["C", "2i", 0.1214, 0.3221, 0.4648], ["C", "2i", 0.1635, 0.7241, 0.7012], ["C", "2i", 0.2793, 0.8083, 0.6242], ["C", "2i", 0.4384, 0.0579, 0.8152], ["C", "2i", 0.4479, 0.0825, 0.356], ["C", "2i", 0.4794, 0.9371, 0.306], ["O", "2i", 0.2067, 0.2346, 0.0687], ["O", "2i", 0.1732, 0.0282, 0.8223], ["O", "2i", 0.2382, 0.6215, 0.9613], ["O", "2i", 0.3633, 0.9218, 0.1016], ["N", "2i", 0.0897, 0.3571, 0.3564], ["N", "2i", 0.0981, 0.7784, 0.5203], ["N", "2i", 0.1989, 0.8372, 0.3004], ["H", "2i", 0.0388, 0.8756, 0.2538], ["H", "2i", 0.079, 0.2999, 0.0601], ["H", "2i", 0.1508, 0.8202, 0.3847], ["H", "2i", 0.2309, 0.4287, 0.3213], ["H", "2i", 0.2096, 0.7422, 0.2595], ["H", "2i", 0.2941, 0.6065, 0.0415], ["H", "2i", 0.2381, 0.7161, 0.7899], ["H", "2i", 0.3006, 0.3713, 0.5305], ["H", "2i", 0.2855, 0.1149, 0.2969], ["H", "2i", 0.3977, 0.284, 0.0564], ["H", "2i", 0.2471, 0.536, 0.9146], ["H", "2i", 0.3612, 0.0706, 0.4372], ["H", "2i", 0.3582, 0.0999, 0.6386], ["Br", "2i", 0.4581, 0.4089, 0.7783]], "relaxed_in": "r²SCAN+rVV10", "starting_structure": "a measured one from the Crystallography Open Database"}, "values": {"gap_slope_with_pressure_meV_per_GPa": -73.4, "gap_slope_with_log_volume_eV": 1.21, "least_direct_gap_slope_with_log_volume_eV": 1.16, "hydrostatic_bulk_modulus_GPa": 16.5}, "ground_state": {"method": "r²SCAN+rVV10", "program": "dft", "energy_above_hull_meV_per_atom": 115, "band_gap_eV": 4.61, "magnetic_order": "none"}, "notes_on_the_results": {"notes": ["With 2% less and more volume (steps of 0.02 in ln V), and the shape and atoms relaxed, the pressure changes by +0.35 and −0.31 GPa, which is a bulk modulus of 16.5 GPa. Each 1% of volume changes a by 0.27%, b by 0.52% and c by 0.19%, and the angles too.", "The r²SCAN+rVV10 gap changes by −26 meV when squeezed and by +23 meV when stretched, so dE/d ln V is 1.21 eV and dE/dP is −73.4 meV per GPa.", "The least direct gap changes by −24 meV when squeezed and by +22 meV when stretched, so its dE/d ln V is 1.16 eV and its dE/dP is −70.2 meV per GPa."]}, "run_times": {"this_property": ["r²SCAN+rVV10 relaxation in a fixed cell, 11 runs (55 atoms, 84 k-points): from 27 s (1 step) to 1.9 min (11 steps) on 16 vCPUs (AMD EPYC), summing to 12 min.", "r²SCAN+rVV10 single point with band energies, 3 runs (55 atoms, 20 k-points, bands at 43 k-points): 14 to 18 s each on 16 vCPUs, summing to 48 s.", "Together these used 3.5 vCPU-hours."]}}